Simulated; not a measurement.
{"formula": "Zr4Co3Zn", "space_group": "Pmm2", "property": "electric field gradients and quadrupole couplings", "method": {"name": "r²SCAN", "program": "dft", "known_error": "In our tests on 74 crystals, none a known magnet or with a U, 83 quadrupole couplings lay typically 10% from the measured ones, but small ones can be far off, and in four salts with nearly degenerate d orbitals Fe's Mössbauer splittings were mostly 1.6 to 3 times too large."}, "notes": ["The gradients are for atoms at rest. Vzz is the tensor's principal value of largest size. A coupling is the size of eQVzz/h, for the isotope's tabulated quadrupole moment Q (Stone, IAEA, INDC(NDS)-0833, 2021). A site's number counts its element's sites in the structure's order.", "The gradients are those of the magnetic state, whose order, uneven filling of the orbitals or slight distortion can give a site a gradient or an asymmetry that the structure's symmetry forbids. Where it makes a site's atoms differ, the largest is given. An NQR line leaves out the hyperfine field of that order, which would split it.", "The remaining notes are on the crystal's structure and ground state.", "r²SCAN puts the magnetic metals Cr, Fe and Co too low in energy beside many of their compounds, so one that has been made can seem unstable, most of all where that element is among its competing phases.", "r²SCAN can give a metal moments that are too large, or that the real one lacks, and can choose the wrong order."], "caution": "Some of these results are doubtful; see the notes after them.", "structure": {"cell": {"a": 3.229, "b": 4.234, "c": 9.953}, "sites": [["Zr", "1a", 0, 0, 0], ["Zr", "1b", 0, 0.5, 0.3031], ["Zr", "1c", 0.5, 0, 0.5123], ["Zr", "1d", 0.5, 0.5, 0.7754], ["Co", "1a", 0, 0, 0.7355], ["Co", "1b", 0, 0.5, 0.5621], ["Co", "1c", 0.5, 0, 0.2282], ["Zn", "1d", 0.5, 0.5, 0.0733]], "relaxed_in": "r²SCAN", "starting_structure": "a calculated one from the Alexandria database"}, "values": {"sites": {"Zr1": {"Vzz_1e21_V_per_m2": -3.98, "asymmetry": 0.76, "isotope": "91Zr", "quadrupole_coupling_size_MHz": 17.0, "highest_NQR_line_MHz": 4.66}, "Zr2": {"Vzz_1e21_V_per_m2": -2.03, "asymmetry": 0.44, "isotope": "91Zr", "quadrupole_coupling_size_MHz": 8.66, "highest_NQR_line_MHz": 2.51}, "Zr3": {"Vzz_1e21_V_per_m2": -1.59, "asymmetry": 0.23, "isotope": "91Zr", "quadrupole_coupling_size_MHz": 6.75, "highest_NQR_line_MHz": 2.0}, "Zr4": {"Vzz_1e21_V_per_m2": -1.29, "asymmetry": 0.75, "isotope": "91Zr", "quadrupole_coupling_size_MHz": 5.5, "highest_NQR_line_MHz": 1.52}, "Co1": {"Vzz_1e21_V_per_m2": 3.53, "asymmetry": 0.31, "Vzz_axis": "along a", "isotope": "59Co", "quadrupole_coupling_size_MHz": 35.8, "highest_NQR_line_MHz": 7.6}, "Co2": {"Vzz_1e21_V_per_m2": 4.33, "asymmetry": 0.36, "Vzz_axis": "along a", "isotope": "59Co", "quadrupole_coupling_size_MHz": 43.9, "highest_NQR_line_MHz": 9.29}, "Co3": {"Vzz_1e21_V_per_m2": 3.83, "asymmetry": 0.16, "Vzz_axis": "along a", "isotope": "59Co", "quadrupole_coupling_size_MHz": 38.9, "highest_NQR_line_MHz": 8.32}, "Zn": {"Vzz_1e21_V_per_m2": 6.36, "asymmetry": 0.2, "isotope": "67Zn", "quadrupole_coupling_size_MHz": 18.8, "highest_NQR_line_MHz": 5.59}}}, "ground_state": {"method": "r²SCAN", "program": "dft", "energy_above_hull_meV_per_atom": 90, "magnetic_order": "antiferromagnetic"}, "notes_on_the_results": {"notes": ["By Löwdin's projections, Co1's d orbitals hold 7.85 electrons, and dxy + dx²−y² − (dxz + dyz)/2 − dz² is +0.03, with z along the axis of Vzz; Co2's d orbitals hold 7.89 electrons, and dxy + dx²−y² − (dxz + dyz)/2 − dz² is +0.06, with z along the axis of Vzz; Co3's d orbitals hold 7.84 electrons, and dxy + dx²−y² − (dxz + dyz)/2 − dz² is +0.03, with z along the axis of Vzz. These counts move charge from anions to cations, so they compare only between sites with like neighbours, and to about 0.03 electron. A positive imbalance makes Vzz more positive, but uneven p orbitals, which aren't counted, often outweigh it.", "At Zr1, Zr2, Zr3, Zr4 and Zn, a coarser mesh of k-points may change the gradient by up to a quarter, or by 0.04 × 10²¹ V/m² where it is small.", "The remaining notes are on the crystal's structure and ground state.", "In its magnetic order, a distortion shifts atoms by up to 0.01 Å, which is averaged out in the structure that is given."]}, "run_times": {"this_property": ["r²SCAN single point with electric field gradients, 2 runs (16 atoms, spin-polarised): 1.9 min (330 k-points) and 4.1 min (720 k-points) on 16 vCPUs (AMD EPYC).", "r²SCAN single point (16 atoms, 352 k-points, spin-polarised): 2.6 min on 16 vCPUs (AMD EPYC).", "Together these used 2.3 vCPU-hours."]}}